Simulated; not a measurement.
{"formula": "PbCuVO4(OH)", "space_group": "Pnma", "property": "effective masses", "method": {"name": "r²SCAN without spin–orbit coupling or phonons, as the bare bands' conductivity masses, averaged over each edge's carriers at 300 K", "program": "The DFT code and BoltzTraP2 26.3.1"}, "notes": ["A carrier's mass is the harmonic mean over directions.", "The distance to the next band is the least at one k-point, among the states within 0.1 eV of the edge.", "The moments are held in their order, which a real crystal may have lost at 300 K. Another order, even of nearly the same energy, can halve or double a heavy mass.", "Coordinates of k are in the reciprocal axes of the conventional cell.", "The remaining notes are on the crystal's structure and ground state.", "r²SCAN can choose the wrong magnetic order, or give one to a crystal that really has none."], "caution": "Some of these results are doubtful; see the notes after them.", "values": {"electron_mass_mₑ": 11, "electron_masses_by_direction_mₑ": {"along b": 5.3, "along c": 16, "along a": 46}, "electron_density_of_states_mass_mₑ": 10, "effective_density_of_conduction_states_at_300_K_per_cm3": 8.5e+20, "conduction_bottom_at": "zone-boundary point k = (0, 0.5, 0)", "distance_to_the_next_conduction_band_of_its_spin_eV": 0.0, "hole_mass_mₑ": 5.9, "hole_masses_by_direction_mₑ": {"along c": 4.9, "along b": 6.3, "along a": 7.1}, "hole_density_of_states_mass_mₑ": 5.3, "effective_density_of_valence_states_at_300_K_per_cm3": 3.1e+20, "valence_top_at": "Γ", "distance_to_the_next_valence_band_of_its_spin_eV": 0.0}, "structure": {"cell": {"a": 7.729, "b": 6.05, "c": 9.199}, "sites": [["Pb", "4c", 0.1388, 0.25, 0.3313], ["Cu", "4a", 0, 0, 0], ["V", "4c", 0.1149, 0.25, 0.6993], ["O", "4c", 0.1381, 0.25, 0.062], ["O", "4c", 0.2884, 0.25, 0.5877], ["O", "4c", 0.4432, 0.25, 0.9125], ["O", "8d", 0.1113, 0.0052, 0.8035], ["H", "4c", 0.2485, 0.25, 1.0083]], "relaxed_in": "r²SCAN", "starting_structure": "a measured one from the Crystallography Open Database"}, "ground_state": {"method": "r²SCAN", "program": "dft", "energy_above_hull_meV_per_atom": 0, "magnetic_order": "antiferromagnetic"}, "notes_on_the_results": {"notes": ["The gap of these bands, 1.49 eV, is well under HSE06's, 3.68, but HSE06 can overstate the gaps of such compounds, so either may be the nearer.", "The remaining notes are on the crystal's structure and ground state.", "Without a U, the gap in r²SCAN of a compound with moments on an open d shell can be several times too narrow."], "on_the_method": {"known_error": "We have no test on magnets or on bands as narrow as its electrons' and holes', whose masses depend strongly on the functional, and whose real carriers often hop as small polarons."}}, "run_times": {"this_property": ["r²SCAN single point with band energies, 5 runs (36 atoms, 90 k-points, spin-polarised): from 49 s (bands at 42 k-points) to 2.1 min (bands at 320 k-points) on 16 vCPUs (AMD EPYC), summing to 8.3 min.", "BoltzTraP2, band interpolation and Boltzmann transport (36 atoms, 12 bands, 491 irreducible k-points): 6 s on 4 vCPUs (AMD EPYC).", "Together these used 2.2 vCPU-hours."]}}